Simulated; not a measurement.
{"formula": "HfNiRhZn", "space_group": "F-43m", "property": "Bader charges", "method": {"name": "r²SCAN, with Bader's analysis of the density", "program": "our DFT code", "known_error": "In our tests on over 100 crystals, our DFT code's and VASP's mean charges of an element differed by 0.01 e in the median, and by about 0.3 e at most, in perchlorates, where our DFT code's match a calculation with all the electrons."}, "notes": ["A Bader charge is not an oxidation state: in a salt it's usually smaller, and in an alloy it also counts how the atoms share the space.", "Our own script averages the atoms' charges, and gives any maximum of the density on a bond between two like atoms of a non-metal or metalloid to those atoms.", "Electrons between the atoms, as in an electride, count as an atom's unless the density has a maximum there.", "The values leave out spin–orbit coupling."], "values": {"mean_charges_e": {"Hf": 1.66, "Ni": -0.58, "Rh": -1.22, "Zn": 0.14}, "mean_basin_volumes_Å3": {"Hf": 12.5, "Ni": 14.2, "Rh": 18.9, "Zn": 12.4}}, "structure": {"cell": {"a": 6.143}, "sites": [["Hf", "4a", 0, 0, 0], ["Ni", "4c", 0.25, 0.25, 0.25], ["Rh", "4d", 0.75, 0.75, 0.75], ["Zn", "4b", 0.5, 0.5, 0.5]], "relaxed_in": "r²SCAN", "starting_structure": "a calculated one from the Open Quantum Materials Database"}, "ground_state": {"method": "r²SCAN", "program": "our DFT code", "energy_above_hull_meV_per_atom": 71, "magnetic_order": "none"}, "run_times": {"this_property": ["Our DFT code, r²SCAN single point with Bader charges (4 atoms, 15×15×15 k-mesh): 18 s on 4 vCPUs (Intel Xeon)."]}}